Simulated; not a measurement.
{"formula": "Mg2Ag2Au3", "space_group": "C2/m", "property": "optical response and colour of a metal", "method": {"name": "r²SCAN", "program": "dft", "known_error": "In our tests on 21 metals, its reflectance near 633 nm missed the measured one by 4 percentage points in the median, but by 19 to 28 in copper, TiN and AuAl₂, and in an earlier test by 38 in VN."}, "notes": ["The spectrum is that of independent particles, without local fields or spin–orbit coupling. The free electrons' damping isn't calculated, but taken as 0.1 eV. The transitions between bands are smeared by 0.1 eV, and their lifetimes, which would smooth peaks and dips, are left out.", "A reflectance is a flat surface's at normal incidence, and the colour is that of its mirror reflection in daylight. They and ε are means over polarisations. The film is free-standing and has that mean ε, and the sunlight is AM1.5G. The sphere is far smaller than the wavelength, and a value for a range is a mean over photon energy.", "r²SCAN puts the filled d bands of Ag and Au too high, so any transitions from them begin too low, in a true metal by some tenths of an eV.", "The lowest plasmon is taken as the first energy at which ε₁ rises through zero with an ε₂ under 2, or under 5 if that zero is sharp."], "structure": {"cell": {"a": 9.184, "b": 4.09, "c": 6.575, "beta": 97.85}, "sites": [["Mg", "4i", 0.4234, 0, 0.2629], ["Ag", "4i", 0.1392, 0, 0.4286], ["Au", "2a", 0, 0, 0], ["Au", "4i", 0.2831, 0, 0.8461]], "relaxed_in": "r²SCAN", "starting_structure": "a calculated one from the Alexandria database"}, "values": {"unscreened_plasma_energy_of_free_electrons_eV": 6.93, "least_unscreened_plasma_energy_over_polarisations_eV": 6.3, "polarisation_of_plasmon_and_onset": "in the direction in which the crystal conducts best", "lowest_plasmon_eV": null, "interband_onset_eV": null, "reflectance_percent": {"450 nm": 65, "550 nm": 73, "633 nm": 81, "650 nm": 83}, "permittivity_at_633_nm": {"ε1": -16, "ε2": 8.6}, "interband_ε2": {"0.5 eV": 86, "0.75 eV": 79, "1 eV": 39, "1.25 eV": 26, "1.5 eV": 16, "2 eV": 7.9, "3 eV": 6.2, "5 eV": 3.7}, "plasmonic_quality_−ε1/ε2_at_633_nm": 1.9, "colour_CIELAB": {"L*": 89, "a*": 3, "b*": 7, "C*": 8}, "sunlight_absorbed_by_an_opaque_piece_percent": 21, "daylight_through_a_10_nm_film_percent": 36, "width_of_hyperbolic_range_eV": 0.0, "absorption_of_a_small_sphere_in_water_um2_per_um3": {"400 to 700 nm": 23, "700 to 1350 nm": 2.0}, "mean_interband_ε2_from_800_to_2500_nm": 48}, "ground_state": {"method": "r²SCAN", "program": "dft", "energy_above_hull_meV_per_atom": 52, "magnetic_order": "none"}, "notes_on_the_results": {"notes": ["The free electrons' plasma energy is 6.93 eV (7.7 along a, 6.7 along b and 6.3 perpendicular to the ab plane). The plasmon is given for light polarised in the direction in which the crystal conducts best. That polarisation's ε₁ first rises through zero at 7.83 eV, but with an ε₂ of 2.3 that is too damped to count as a plasmon. With such a loss a zero counts only if its width is under a fifth of its energy, and this one's width is more than that energy. That polarisation has no plasmon up to 22 eV.", "Up to 8 eV, the mean ε₂ of the transitions between bands has a local peak of 88 at 0.6 eV. For light polarised in the direction in which the crystal conducts best, the ε₂ of the transitions between bands is already over 1 at 0.3 eV, the lowest energy that is looked at, so no onset is given.", "At 633 nm, depending on the polarisation, the reflectance runs from 78 to 86%, a contrast of 7 points by the unrounded values.", "The absorption of a small sphere of it in water has no strong, clear peak between 0.5 and 5 eV, but rises to 114 μm² per μm³ by 5 eV. The sphere's plasmon needs ε₁ near −3.5 and a small ε₂.", "From 7.36 eV to 7.87 eV, ε₁ is negative for one polarisation and positive for another. But to count as hyperbolic it has to be larger in size than ε₂ in both, and no such range is 0.05 eV wide. Within that stretch it comes nearest at 7.66 eV, where ε is −0.08 + 2.4i at 19° from a and 0.08 + 2.4i at 11° from c."]}, "run_times": {"this_property": ["r²SCAN single point with independent-particle optics (7 atoms, 576 k-points, 96 bands, k·p interpolation between the k-points): 1.8 min on 4 vCPUs (AMD EPYC)."]}}